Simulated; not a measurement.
{"formula": "Sr2Au4Al3Ge", "space_group": "P-4m2", "property": "electric field gradients and quadrupole couplings", "method": {"name": "r²SCAN", "program": "dft", "known_error": "These runs use's own PAW data, which differ from the ground state's."}, "notes": ["The gradients are for atoms at rest. Vzz is the tensor's principal value of largest size. A coupling is the size of eQVzz/h, for the isotope's tabulated quadrupole moment Q (Stone, IAEA, INDC(NDS)-0833, 2021). A site's number counts its element's sites in the structure's order.", "Spin–orbit coupling is left out, which can move the gradients at and beside Au. In our tests it moved some heavy elements' by next to nothing, and Bi's in Bi₂Se₃ by over half."], "caution": "Some of these results are doubtful; see the notes after them.", "values": {"sites": {"Sr": {"Vzz_1e21_V_per_m2": 2.29, "asymmetry": 0.69, "isotope": "87Sr", "quadrupole_coupling_size_MHz": 16.9, "highest_NQR_line_MHz": 2.71}, "Au1": {"Vzz_1e21_V_per_m2": 2.95, "asymmetry": 0.0, "Vzz_axis": "along c", "isotope": "197Au", "quadrupole_coupling_size_MHz": 39.0, "highest_NQR_line_MHz": 19.5}, "Au2": {"Vzz_1e21_V_per_m2": 5.16, "asymmetry": 0.0, "Vzz_axis": "along c", "isotope": "197Au", "quadrupole_coupling_size_MHz": 68.2, "highest_NQR_line_MHz": 34.1}, "Au3": {"Vzz_1e21_V_per_m2": 2.65, "asymmetry": 0.82, "Vzz_axis": "at right angles to c", "isotope": "197Au", "quadrupole_coupling_size_MHz": 35.1, "highest_NQR_line_MHz": 19.4}, "Al1": {"Vzz_1e21_V_per_m2": -2.18, "asymmetry": 0.0, "isotope": "27Al", "quadrupole_coupling_size_MHz": 7.73, "highest_NQR_line_MHz": 2.32}, "Al2": {"Vzz_1e21_V_per_m2": -0.38, "asymmetry": 0.31, "isotope": "27Al", "quadrupole_coupling_size_MHz": 1.36, "highest_NQR_line_MHz": 0.4}, "Ge": {"Vzz_1e21_V_per_m2": -5.53, "asymmetry": 0.0, "isotope": "73Ge", "quadrupole_coupling_size_MHz": 26.2, "highest_NQR_line_MHz": 4.36}}}, "structure": {"cell": {"a": 4.491, "c": 10.548}, "sites": [["Sr", "2g", 0, 0.5, 0.2521], ["Au", "1a", 0, 0, 0], ["Au", "1b", 0.5, 0.5, 0], ["Au", "2g", 0, 0.5, 0.6335], ["Al", "1c", 0.5, 0.5, 0.5], ["Al", "2g", 0, 0.5, 0.8776], ["Ge", "1d", 0, 0, 0.5]], "relaxed_in": "r²SCAN", "starting_structure": "a calculated one from the Alexandria database"}, "ground_state": {"method": "r²SCAN", "program": "dft", "energy_above_hull_meV_per_atom": 55, "magnetic_order": "none"}, "notes_on_the_results": {"notes": ["At Au2, a coarser mesh of k-points changes the gradient by 12%.", "At Au3, a coarser mesh of k-points changes the gradient by 10%.", "By Löwdin's projections in the DFT code, Au1's d orbitals hold 9.60 electrons, and dxy + dx²−y² − (dxz + dyz)/2 − dz² is 0.00, with z along the axis of Vzz; Au2's d orbitals hold 9.61 electrons, and dxy + dx²−y² − (dxz + dyz)/2 − dz² is −0.01, with z along the axis of Vzz; Au3's d orbitals hold 9.55 electrons, and dxy + dx²−y² − (dxz + dyz)/2 − dz² is +0.01, with z along the axis of Vzz. These counts move charge from anions to cations, so they compare only between sites with like neighbours, and to about 0.03 electron. A positive imbalance makes Vzz more positive, but uneven p orbitals, which aren't counted, often outweigh it.", "The gradient at Au1, Au2 and Au3 is less sure than the known error says. Those of linear gold(I) were 11 to 38% too small, and those of square-planar gold(III) up to 1.9 mm/s off, most of all where the measured one is near zero.", "At Sr, Al1, Al2 and Ge, a coarser mesh of k-points may change the gradient by up to a quarter, or by 0.04 × 10²¹ V/m² where it is small.", "Where the asymmetry is near 1, Vzz's sign and axis say little."]}, "run_times": {"this_property": ["r²SCAN single point with electric field gradients (10 atoms, 1,960 k-points): 4.7 min on 4 vCPUs (Intel Xeon).", "r²SCAN single point with electric field gradients on a coarser k-mesh as a check (10 atoms, 864 k-points): 43 s on 4 vCPUs (Intel Xeon).", "r²SCAN single point (10 atoms, 432 k-points): 31 s on 4 vCPUs (AMD EPYC).", "Together these used 24 vCPU-minutes."]}}